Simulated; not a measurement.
{"formula": "MgIn2S4", "space_group": "Fd-3m", "property": "spin–orbit splittings at the band edges", "method": {"name": "r²SCAN with spin–orbit coupling", "program": "dft", "known_error": "In our tests on 11 semiconductors with no atom heavier than tellurium, r²SCAN's split-off energies were typically 5% under the measured ones (in Carrier and Wei, arXiv:cond-mat/0403409), while its gaps are usually too narrow, and its spin splittings have had only one test against measurement (Sakano et al., arXiv:1205.3005)."}, "notes": ["The bands, and so the gap, were made self-consistent with spin–orbit coupling, with no atom moved.", "The crystal has an inversion, which with time reversal keeps every level twofold, so no band's spins are split.", "The remaining notes are on the crystal's structure and ground state.", "The gap in r²SCAN is typically 20 to 30% too narrow, by our tests."], "caution": "The crystal's structure or ground state is in some doubt; see the notes after the results.", "values": {"r²SCAN_gap_without_the_coupling_eV": 2.21, "r²SCAN_gap_with_the_coupling_eV": 2.19, "valence_top_at": "Γ", "conduction_bottom_at": "Γ", "valence_spin_splitting_meV": 0, "valence_spin_splitting_coefficient_α_eV_Å": 0, "conduction_split_off_energy_eV": 0.009, "conduction_spin_splitting_meV": 0, "conduction_spin_splitting_coefficient_α_eV_Å": 0}, "structure": {"origin_choice": 2, "cell": {"a": 10.802}, "sites": [["Mg", "8a", 0.125, 0.125, 0.125], ["In", "16d", 0.5, 0.5, 0.5], ["S", "32e", 0.2571, 0.2571, 0.2571]], "relaxed_in": "r²SCAN", "starting_structure": "a calculated one from the Materials Project"}, "ground_state": {"method": "r²SCAN", "program": "dft", "energy_above_hull_meV_per_atom": 0, "magnetic_order": "none"}, "notes_on_the_results": {"notes": ["Without the coupling, the valence edge at Γ is a threefold level. With it, the second pair of levels there lies under 1 meV lower than the first, and the third 36 meV lower. The closest fit to one threefold level has a split-off energy of 36 meV. That doesn't count as a value, since without the coupling another level lies only 164 meV beyond it, and may be among those pairs.", "Without the coupling, the conduction edge at Γ is a threefold level. With it, the edge there is twofold, counting spins, and a fourfold level lies 9.2 meV higher, which is the split-off energy.", "The remaining notes are on the crystal's structure and ground state.", "Only estimates put some other structures of this formula higher, so one may still be lower. They rest partly on a stored DFT result in the DFT code's r²SCAN+rVV10, shifted by a fit to the scale of the DFT code's r²SCAN, and partly on a structure that a learned potential relaxed, and DFT didn't."]}, "run_times": {"this_property": ["r²SCAN+SOC single point with band energies (14 atoms, 3×3×3 k-mesh, with a search for the band edges): 47 s on 16 vCPUs (AMD EPYC)."]}}